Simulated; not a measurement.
{"formula": "Na2BaCaCl6", "space_group": "R3", "property": "spin–orbit splittings at the band edges", "method": {"name": "r²SCAN with spin–orbit coupling", "program": "dft", "known_error": "In our tests on 11 semiconductors with no atom heavier than tellurium, r²SCAN's split-off energies were typically 5% under the measured ones (in Carrier and Wei, arXiv:cond-mat/0403409), while its gaps are usually too narrow, and its spin splittings have had only one test against measurement (Sakano et al., arXiv:1205.3005)."}, "notes": ["The bands, and so the gap, were made self-consistent with spin–orbit coupling, with no atom moved.", "The remaining notes are on the crystal's structure and ground state.", "The gap of a halide in r²SCAN+rVV10 is typically 25 to 35% too narrow, by our tests."], "caution": "Some of these results are doubtful; see the notes after them.", "values": {"r²SCAN_gap_without_the_coupling_eV": 6.08, "r²SCAN_gap_with_the_coupling_eV": 6.06, "valence_top_at": "Γ", "conduction_bottom_at": "Γ", "valence_spin_splitting_meV": 0, "valence_spin_splitting_coefficient_α_eV_Å": "under 0.05", "conduction_spin_splitting_meV": 0, "conduction_spin_splitting_coefficient_α_eV_Å": "under 0.05"}, "structure": {"cell": {"a": 7.125, "c": 18.88}, "sites": [["Na", "3a", 0, 0, 0], ["Na", "3a", 0, 0, 0.49], ["Ba", "3a", 0, 0, 0.2067], ["Ca", "3a", 0, 0, 0.6916], ["Cl", "9b", 0.0182, 0.352, 0.757], ["Cl", "9b", 0.0228, 0.6145, 0.2602]], "relaxed_in": "r²SCAN+rVV10", "starting_structure": "a calculated one from the Alexandria database"}, "ground_state": {"method": "r²SCAN+rVV10", "program": "dft", "energy_above_hull_meV_per_atom": 57, "magnetic_order": "none"}, "notes_on_the_results": {"notes": ["Without the coupling, the valence edge at Γ has three levels within 96 meV. With it, the second pair of levels there lies 73 meV lower than the first, and the third 179 meV lower. The closest fit to one threefold level has a split-off energy of 125 meV. That doesn't count as a value, since without the coupling another level lies only 173 meV beyond them, and may be among those pairs.", "Without the coupling, the conduction edge isn't a threefold level that lies clear of the other bands, so it gets no split-off energy.", "Spins at the valence edge: the band's two branches lie within 1 meV of each other. Near Γ they have no splitting that is linear in k, or one with a coefficient under 0.05 eV Å. The fit gives about 0.028, which is too small to be resolved here.", "Spins at the conduction edge: the band's two branches lie within 1 meV of each other. Near Γ they have no splitting that is linear in k, or one with a coefficient under 0.05 eV Å. The fit gives about 0.015, which is too small to be resolved here."]}, "run_times": {"this_property": ["r²SCAN single point, 2 runs (10 atoms): 10 s (50 k-points) and 19 s (162 k-points) on 4 vCPUs (Intel Xeon).", "r²SCAN single point with band energies, 2 runs (10 atoms, 50 k-points): 12 s (bands at 3 k-points) and 27 s (bands at 40 k-points) on 4 vCPUs (Intel Xeon).", "r²SCAN+SOC single point with band energies (10 atoms, 50 k-points, with a search for the band edges over many further k-points): 36 s on 16 vCPUs (Intel Xeon).", "Together these used 14 vCPU-minutes."]}}